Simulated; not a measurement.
{"formula": "KNi(N2HS2)(CN)2", "space_group": "P2_1/c", "property": "effective masses", "method": {"name": "r²SCAN+rVV10 without spin–orbit coupling or phonons, as the bare bands' conductivity masses, averaged over each edge's carriers at 300 K", "program": "The DFT code and BoltzTraP2 26.3.1"}, "notes": ["A carrier's mass is the harmonic mean over directions.", "The distance to the next band is the least at one k-point, among the states within 0.1 eV of the edge.", "Values are capped at 50 mₑ. A heavier mass is only rough, and the interpolation's noise can make it far too light.", "Coordinates of k are in the reciprocal axes of the conventional cell.", "The remaining notes are on the crystal's structure and ground state.", "The gap in r²SCAN+rVV10 is typically 20 to 30% too narrow, by our tests."], "caution": "Some of these results are doubtful; see the notes after them.", "values": {"electron_mass_mₑ": 1.9, "electron_masses_by_direction_mₑ": {"at 5° from the normal to the ab plane": 0.68, "at 5° from a": 8.1, "along b": "over 50"}, "electron_density_of_states_mass_mₑ": 6.8, "effective_density_of_conduction_states_at_300_K_per_cm3": 4.4e+20, "conduction_bottom_at": "near k = (0.3, 0.06, 0.06)", "distance_to_the_next_conduction_band_eV": 0.0, "hole_mass_mₑ": 3.4, "hole_masses_by_direction_mₑ": {"along c": 1.7, "normal to the bc plane": 5.4, "along b": 7.7}, "hole_density_of_states_mass_mₑ": 4.9, "effective_density_of_valence_states_at_300_K_per_cm3": 2.7e+20, "valence_top_at": "near k = (0.3, 0.06, 0.06)", "distance_to_the_next_valence_band_eV": 0.0}, "structure": {"cell": {"a": 4.007, "b": 18.008, "c": 10.361, "beta": 95.07}, "sites": [["K", "4e", 0.2208, 0.0703, 0.1426], ["Ni", "4e", 0.2984, 0.1203, 0.701], ["C", "4e", 0.256, 0.02, 0.6715], ["C", "4e", 0.4604, 0.5996, 0.6474], ["N", "4e", 0.0426, 0.1436, 0.5503], ["N", "4e", 0.1291, 0.2232, 0.1205], ["N", "4e", 0.2322, 0.5444, 0.1623], ["N", "4e", 0.3135, 0.5826, 0.5494], ["H", "4e", 0.062, 0.6069, 0.018], ["S", "4e", 0.0482, 0.7277, 0.9878], ["S", "4e", 0.3519, 0.2351, 0.7428]], "relaxed_in": "r²SCAN+rVV10", "starting_structure": "a calculated one from the Materials Cloud three-dimensional crystals database, as copied in the data set Massive Atomic Diversity"}, "ground_state": {"method": "r²SCAN+rVV10", "program": "dft", "energy_above_hull_meV_per_atom": 331, "magnetic_order": "none"}, "notes_on_the_results": {"notes": ["Electrons, whose edge lies at a point near k = (0.3, 0.06, 0.06): 0.68 mₑ at 5° from the normal to the ab plane, 8.11 at 5° from a and 300 along b, with a harmonic mean of 1.88. Their density-of-states mass, with all bands and valleys, is 6.75 mₑ. At the edge's own wavevector, the next band lies 0.01 eV higher. Among the states within 0.1 eV of the edge, that vertical distance falls to zero."], "on_the_method": {"known_error": "We have no test on bands as narrow as its holes', whose masses depend strongly on the functional, and whose real carriers often hop as small polarons."}}, "run_times": {"this_property": ["r²SCAN+rVV10 single point with band energies, 6 runs (44 atoms, 16 k-points): from 13 s (bands at 2 k-points) to 2.0 min (bands at 320 k-points) on 16 vCPUs (Intel Xeon), summing to 6.3 min.", "BoltzTraP2, band interpolation and Boltzmann transport (44 atoms, 12 bands, 460 irreducible k-points): 5 s on 4 vCPUs (AMD EPYC).", "Together these used 1.7 vCPU-hours."]}}